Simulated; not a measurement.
{"formula": "Ce2CoSi3", "space_group": "P6/mmm", "property": "magnetocrystalline anisotropy and orbital moments", "method": {"name": "r²SCAN with spin–orbit coupling, by second variation with a local stand-in for r²SCAN's exchange–correlation kernel in the spins' response", "program": "dft", "known_error": "Our tests hardly cover such a crystal, and so don't give its error."}, "notes": ["None of the figures below is given as a value, since its Ce has a 4f moment, which semilocal functionals spread into a band, so that in our tests on CeRh₃B₂ and CePd₂Al₃, of three such metals, PBE's easy direction was wrong.", "The finest k-mesh has 1,800 points, with 133 empty bands and a smearing of 0.1 eV.", "The remaining notes are on the crystal's structure and ground state.", "r²SCAN leaves the 4f electron of trivalent Ce at the Fermi level, which can make an insulator a metal. A partly filled 4f shell has several states in r²SCAN, and a calculation can end in one that is up to 0.1 eV per atom above the lowest.", "r²SCAN can give a metal moments that are too large, or that the real one lacks, and can choose the wrong order."], "caution": "The crystal's structure or ground state is in some doubt; see the notes after the results.", "structure": {"cell": {"a": 8.032, "c": 4.201}, "sites": [["Ce", "1a", 0, 0, 0], ["Ce", "3f", 0.5, 0, 0], ["Co", "2d", "1/3", "2/3", 0.5], ["Si", "6m", 0.1709, 0.3418, 0.5]], "relaxed_in": "r²SCAN", "starting_structure": "a measured one from the Crystallography Open Database"}, "values": {"anisotropy_constant_MJ_per_m3": null}, "ground_state": {"method": "r²SCAN", "program": "dft", "energy_above_hull_meV_per_atom": 0, "magnetic_order": "ferrimagnetic", "kind_of_order_is_decided_in_this_method": false}, "notes_on_the_results": {"notes": ["Spin–orbit coupling is added to the collinear state by second variation. In r²SCAN the spin moments within atomic spheres are Ce1 −0.81, Ce2 0.78, Co −0.62 μB. The magnetic atoms are taken to be those of Ce1, Ce2 and Co.", "The spins come out lying in the plane at right angles to c. Along c they cost 0.363 meV per magnetic atom more, so K = −1.49 MJ/m³, to within about 0.23 from the k-points and their smearing.", "Orbital moments within atomic spheres, in second variation, with the spins along c and then along a, and positive where parallel to the atom's spin: Ce1 −0.148 and −0.265; Ce2 −0.239 and −0.197; Co 0.051 and 0.070 μB.", "In the calculated order, Ce spins are opposed in all of the Ce1–Ce2 pairs at 4.02 Å and in none of the Ce2–Ce2 pairs at 4.02 Å. An element's sites are numbered as they come in the structure. The real crystal's pattern can be another.", "The remaining notes are on the crystal's structure and ground state.", "Learned potentials relaxed some other structures of this formula and put them higher, and DFT didn't calculate them, so one may still be lower.", "The magnetic order is undecided, since the lowest states are too close to rank with confidence."]}, "run_times": {"this_property": ["r²SCAN single point with force-theorem magnetic anisotropy, 2 runs (12 atoms, 225 k-points, spin-polarised): 49 s and 82 s (1,800-point k-mesh for the non-self-consistent bands) on 16 vCPUs (AMD EPYC).", "pymatgen, Ewald sums of magnetic dipoles: 1 s on 4 vCPUs (AMD EPYC).", "Together these used 35 vCPU-minutes."]}}